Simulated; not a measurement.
{"formula": "Ca2Ni4AsP3", "space_group": "P-4m2", "property": "electric field gradients and quadrupole couplings", "method": {"name": "r²SCAN", "program": "our DFT code", "known_error": "In our tests on 74 crystals, 83 quadrupole couplings of various elements lay typically 10% from the measured ones, and within 25% four times in five, though small ones can be far off."}, "notes": ["The gradients are for atoms at rest. Vzz is the tensor's principal value of largest size. A coupling is the size of eQVzz/h, for the isotope's tabulated quadrupole moment Q (Stone, IAEA, INDC(NDS)-0833, 2021). A site's number counts its element's sites in the structure's order."], "caution": "Some of these results are doubtful; see the notes after them.", "values": {"sites": {"Ca": {"Vzz_1e21_V_per_m2": 0.75, "asymmetry": 0.06, "isotope": "43Ca", "quadrupole_coupling_size_MHz": 0.74, "highest_NQR_line_MHz": 0.158}, "Ni1": {"Vzz_1e21_V_per_m2": -0.12, "asymmetry": 0.0, "isotope": "61Ni", "quadrupole_coupling_size_MHz": 0.455, "highest_NQR_line_MHz": 0.227}, "Ni2": {"Vzz_1e21_V_per_m2": -0.29, "asymmetry": 0.0, "isotope": "61Ni", "quadrupole_coupling_size_MHz": 1.12, "highest_NQR_line_MHz": 0.562}, "Ni3": {"Vzz_1e21_V_per_m2": -2.11, "asymmetry": 0.17, "isotope": "61Ni", "quadrupole_coupling_size_MHz": 8.25, "highest_NQR_line_MHz": 4.15}, "As": {"Vzz_1e21_V_per_m2": -15.6, "asymmetry": 0.0, "Vzz_axis": "along c", "isotope": "75As", "quadrupole_coupling_size_MHz": 117, "highest_NQR_line_MHz": 58.6}, "P1": {"Vzz_1e21_V_per_m2": -5.54, "asymmetry": 0.0}, "P2": {"Vzz_1e21_V_per_m2": -0.09, "asymmetry": 0.93}}}, "structure": {"cell": {"a": 3.986, "c": 9.294}, "sites": [["Ca", "2g", 0, 0.5, 0.2468], ["Ni", "1a", 0, 0, 0], ["Ni", "1b", 0.5, 0.5, 0], ["Ni", "2g", 0, 0.5, 0.627], ["As", "1c", 0.5, 0.5, 0.5], ["P", "1d", 0, 0, 0.5], ["P", "2g", 0, 0.5, 0.871]], "relaxed_in": "r²SCAN", "starting_structure": "a calculated one from the Alexandria database"}, "ground_state": {"method": "r²SCAN", "program": "our DFT code", "energy_above_hull_meV_per_atom": 70, "magnetic_order": "none"}, "notes_on_the_results": {"notes": ["By Löwdin's projections, As's p orbital along the axis of Vzz holds 1.39 electrons, and the two across it 1.12 each on average. These counts move charge from anions to cations, so they compare only between sites with like neighbours, and to about 0.03 electron. In our tests such counts followed large changes of a gradient, but not always those of about 10%.", "The gradient at Ni1, Ni2 and Ni3 is less sure than the known error says. In our repeats of gradients over 0.3 × 10²¹ V/m² that passed our other checks, our DFT code's and VASP's sizes differed by over a quarter at 17 of 48 sites of Ni and 12 of 44 of Ir, against 4% of all others.", "At Ca, Ni1, Ni2, Ni3, P1 and P2, a coarser mesh of k-points may change the gradient by up to a quarter, or by 0.04 × 10²¹ V/m² where it is small.", "Where the asymmetry is near 1, Vzz's sign and axis say little."]}, "run_times": {"this_property": ["Our DFT code, r²SCAN single point with electric field gradients (10 atoms, 2,700 k-points): 31 s on 16 vCPUs (AMD EPYC).", "Our DFT code, r²SCAN single point with electric field gradients (10 atoms, 1,210 k-points): 55 s on 4 vCPUs (AMD EPYC).", "Our DFT code, r²SCAN single point (10 atoms, 588 k-points): 45 s on 4 vCPUs (AMD EPYC).", "Together these used 15 vCPU-minutes."]}}